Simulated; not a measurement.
{"formula": "SrCe(PO4)2", "space_group": "C2/m", "property": "relaxed structure and formation energy", "method": {"name": "r²SCAN", "program": "dft", "known_error": "On oxides and halides in our tests, it missed measured formation enthalpies by 0.07 eV per atom and volumes by 1% on average. Its competing phases and elements may have used any of our builds. Put on one zero, their energies agreed within 0.13 meV per atom in nine of ten, but about one magnetic run in fifty ended in another state."}, "notes": ["A learned potential took the relaxation's first steps, and DFT finished it. No distortion of lower symmetry was looked for, except any that an order of spins or orbitals brings, so the crystal may be unstable against one.", "The hull is built from a list of measured and predicted phases of these elements, in the same method. Most of those were relaxed by a learned potential and then loosely by DFT, which in a few left the potential's cell as it was.", "A label such as O1 counts that element's sites, in the structure's order.", "The formation energy is relative to fcc Sr (ferromagnetic in r²SCAN, unlike the real metal; the moments lower that metal by about 8 meV per Sr atom), fcc Ce, black P (measured enthalpies usually start from red P or else from white P, which lies higher) and O₂ molecules.", "The gap in r²SCAN is typically 20 to 30% too narrow, by our tests."], "structure": {"cell": {"a": 8.17, "b": 5.416, "c": 7.923, "beta": 91.92}, "sites": [["Sr", "2a", 0, 0, 0], ["Ce", "2c", 0, 0, 0.5], ["P", "4i", 0.3762, 0, 0.7397], ["O", "4i", 0.2618, 0, 0.5792], ["O", "4i", 0.2933, 0, 0.9061], ["O", "8j", 0.016, 0.2649, 0.2755]], "relaxed_in": "r²SCAN", "before_relaxation": {"source": "a calculated one, made by putting other elements into a structure from the Materials Project or the Crystallography Open Database and relaxing it with the learned potential PET-OMat", "space_group": "C2/m", "cell": {"a": 8.489, "b": 5.488, "c": 7.946, "beta": 91.02}, "sites": [["Sr", "2a", 0, 0, 0], ["Ce", "2c", 0, 0, 0.5], ["P", "4i", 0.3639, 0, 0.7408], ["O", "4i", 0.2482, 0, 0.5853], ["O", "4i", 0.2849, 0, 0.9102], ["O", "8j", 0.0309, 0.2666, 0.2781]]}}, "values": {"formation_energy_eV_per_atom": -3.012, "energy_above_hull_meV_per_atom": 54, "cohesive_energy_eV_per_atom": 5.95, "band_gap_eV": 1.6, "gap_is_direct": true, "least_direct_gap_eV": 1.6, "density_g_per_cm3": 3.96, "volume_Å3_per_atom": 14.6, "magnetic_order": "none", "dimensions_of_bonding": 3, "is_polar": false, "nearest_neighbours_Å": {"P–O": 1.5, "Ce–O": 2.21, "Sr–O": 2.53}, "neighbours": {"Sr": "10 O (2 at 2.53, 4 at 2.61 and 4 at 3.26 Å)", "Ce": "6 O (2 at 2.21 and 4 at 2.29 Å) [CeO₆ octahedron, angles 77 to 103°]", "P": "4 O (1 at 1.50, 1 at 1.55 and 2 at 1.56 Å)", "O1": "1 P at 1.55 Å and 1 Ce at 2.21 Å", "O2": "1 P at 1.50 Å and 3 Sr (1 at 2.53 and 2 at 3.26 Å)", "O3": "1 P at 1.56 Å, 1 Ce at 2.29 Å and 1 Sr at 2.61 Å"}, "shortest_distances_of_other_pairs_Å": {"Sr–P": 3.53, "Sr–Ce": 3.96}, "lowest_mixture_of_other_formulas": [{"formula": "Ce2O(PO4)2", "space_group": "Cmce", "share_of_atoms": 0.542, "formation_energy_eV_per_atom": -3.044, "structure_is_by_analogy": true}, {"formula": "Sr2P2O7", "space_group": "Pnma", "share_of_atoms": 0.458, "formation_energy_eV_per_atom": -3.023, "structure_is_from": "the Materials Project"}], "energy_above_that_mixture_meV_per_atom": 23}, "notes_on_the_results": {"notes": ["Through its 10 O, Sr shares edges with 6 Sr, 2 Ce and 4 P, and corners with 2 P. Through its 6 O, Ce shares edges with 2 Sr, and corners with 6 P. Through its 4 O, P shares edges with 2 Sr, and corners with 1 Sr and 3 Ce.", "The crystal lies 54 meV per atom above another structure of this formula, one built by analogy with a form of SrNpP₂O₈, in space group Cmce. That structure has a formation energy of −3.066 eV per atom and 13.1 Å³ per atom, and is listed with 48 atoms in its primitive cell. On its own mesh of k-points, that structure's gap is 1.5 eV in r²SCAN.", "No moments survive from a start with parallel spins.", "The band gap is direct, at the zone-boundary point k = (0, 0, 0.5). The conduction bands are as low at Γ, to within 0.01 eV. Here k is in the reciprocal axes of the conventional cell."]}, "run_times": {"relaxation_and_ground_state": ["The learned potential PET-MAD, first guess at the structure, which DFT may not use (12 atoms): 13 s on 4 vCPUs (AMD EPYC).", "r²SCAN single point, 2 runs (12 atoms): 16 s (48 k-points, spin-polarised) and 24 s (240 k-points) on 4 vCPUs (Intel Xeon).", "r²SCAN relaxation (12 atoms, 48 k-points, 7 steps): 26 s on 4 vCPUs (Intel Xeon).", "r²SCAN single point with band energies (12 atoms, 48 k-points, bands at 121 k-points): 8 s on 16 vCPUs (Intel Xeon).", "r²SCAN single point with band energies (12 atoms, 48 k-points, bands at 10 k-points): 11 s on 4 vCPUs (Intel Xeon).", "Together these used 8.1 vCPU-minutes."]}}